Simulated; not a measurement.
{"step": "O–H → H on another O, sought towards the channel's middle, in a cell of charge +1", "site": "one of the stack's own O atoms", "place": "0.8 Å into the amorphous InGaZnO₄ from interface 1, amorphous InGaZnO₄ under amorphous SiO₂", "stack": "amorphous SiO₂ on amorphous InGaZnO₄", "series": ["a proton's hop in amorphous SiO₂, towards the channel's middle, in a stack of amorphous SiO₂ on amorphous InGaZnO₄, by its depth at interface 1, amorphous InGaZnO₄ under amorphous SiO₂"], "model": "The clean cell has 245 atoms and is 11.0 × 11.0 Å in the plane. It repeats 14 Å of amorphous InGaZnO₄ and 12 Å of amorphous SiO₂, with no vacuum. The periodic stack has 14 Å of amorphous InGaZnO₄ and 12 Å of amorphous SiO₂, with two abrupt interfaces and no hydrogen. Both glasses were melted and quenched together, with walls to keep their cations from mixing, on the learned potential NEP89, and then annealed on the learned potential PET-MAD, while a restraint kept the layers from polarising along the normal. This one was chosen from 8 that r²SCAN relaxed, by their energies, gaps, built-in fields and odd coordinations. r²SCAN aged it by keeping whichever of 644 local disturbances lowered it, and relaxed its atoms and its period at a fixed area. The disorder of so small a cell leaves a built-in field of about 0.6 V/nm in the amorphous SiO₂, in r²SCAN. It is one model of many possible local structures.", "method": "Plane-wave PAW DFT in our DFT code, with waves that fade out about a cutoff of 510 eV and end at 561, the one k-point (¼, ¼, ¼) and 0.01 eV of Gaussian smearing. A model of springs sketched routes for this step, with its possible partners and the sides from which they meet. A learned potential followed those, and proposed 2 routes. The meta-GGA r²SCAN took a single point at each one's top, and relaxed the ends of each, with all atoms free in a fixed lattice. It ran a climbing-image nudged elastic band of five inner images on 2 of them, and the one with about the lowest top is given, with a preference for the named bonds and for low ends. The screened hybrid HSE06 then relaxed that route's ends and band again. The values in the double range-separated hybrid HISS are single points on HSE06's structures. A charge's periodic images are removed by this study's own solution of Komsa and Pasquarello's model for layered dielectrics. A band edge is the bulk's in the same functional, lined up by the potential in its layer. Every functional's start, top and end were solved with a search for lower electronic states. This is one step at one site of one model, and another mechanism can be lower. The energies have no vibrations, tunnelling or temperature.", "known_errors": "Against 10 measured activation energies of H₂'s reaction with dangling bonds and of the H's loss, with zero-point terms, HSE06 was 0.35 eV off on average (16% of their size). That missed our marks, but beat predicting no change between like cases. The others' mean misses were: HISS 0.36 eV (17%), r²SCAN 0.39 eV (18%). At the Si and Ge of a channel, its barriers counted from H₂ in the gas were on average 0.33 eV too low (21%), and its energies to free an H atom 0.48 eV too high (18%). Some of the measured barriers count from H₂ dissolved in the oxide, which could move that first error by 0.1 eV (6%) either way. Those are all in Si, SiGe, SiC or SiO₂, and no other material's, passivant's or step's energy was checked. In 162 cases drawn at random, a wider search from another seed found a top over 0.1 eV lower in r²SCAN for 11, by up to 1.05 eV (65% of its barrier). In 124 cases, VASP's r²SCAN barrier on the same structures differed by 0.01 eV on average (0.9%).", "notes": ["In HSE06 and r²SCAN an atom over 5 Å away moves by over 0.4 Å between the ends, so the energies may include a change in the stack itself.", "The two paths differ in whether In30–O244 changes, so some of the functionals' spread may come from that."], "conventions": "The reaction energy is the end's less the start's. Each is this route's own local minimum, with the reactants or the products side by side, and their lowest form can lie well under it. Atoms keep their numbers in the clean stack, but for added ones and the site's own H, which follow those, and z runs across the layers. Each near atom is given in one periodic image, so a bond may cross the cell's edge. An IAO charge is an atom's charge in our DFT code's intrinsic atomic orbitals. This thin cell's gap is wider than the bulk's, so it can hold a carrier on atoms that it would leave in a thick layer.", "bonds_in_HSE06": {"broken": ["In30–O184", "Zn49–O100", "Zn49–O178", "Zn53–O123", "O176–H246"], "formed": ["Ga9–O231", "In25–O184", "In26–O234", "In30–O176", "Zn49–O202", "Zn56–O105", "O178–H246"]}, "barrier_eV": {"HSE06": 1.17, "HISS": 1.27, "r²SCAN": 1.22}, "reverse_barrier_eV": {"HSE06": 0.51, "HISS": 0.41, "r²SCAN": 0.72}, "reaction_energy_eV": {"HSE06": 0.65, "HISS": 0.87, "r²SCAN": 0.5}, "agreement_of_the_functionals": {"spread_of_the_barrier": "0.10 eV, or 9% of HSE06's barrier", "all_give_the_reaction_energy_one_sign": true}, "paths": {"HSE06": {"distance_along_it_angstrom": [0.0, 1.57, 3.11, 4.47, 5.96, 7.48, 8.86], "uncorrected_energy_eV": [0.0, 0.51, 0.86, 1.18, 1.08, 0.89, 0.66], "lengths_angstrom": {"Ga9–O231": [2.92, 2.89, 2.97, 2.98, 2.89, 2.63, 2.21], "In25–O184": [2.84, 2.8, 2.46, 2.34, 2.35, 2.34, 2.31], "In26–O234": [2.86, 2.85, 2.84, 2.89, 2.89, 2.77, 2.49], "In30–O176": [3.51, 3.45, 2.41, 2.12, 2.2, 2.19, 2.21], "In30–O184": [2.16, 2.15, 2.58, 3.03, 3.1, 3.05, 3.01], "Zn49–O100": [2.24, 2.16, 2.1, 2.11, 2.06, 2.15, 3.09], "Zn49–O178": [2.15, 2.16, 2.14, 2.04, 2.17, 2.78, 3.07], "Zn49–O202": [3.3, 3.36, 3.24, 3.06, 3.05, 2.92, 2.12], "Zn53–O123": [2.22, 2.29, 2.94, 3.07, 2.72, 2.67, 2.63], "Zn56–O105": [2.49, 2.34, 2.28, 2.29, 2.29, 2.24, 2.17], "O176–H246": [1.0, 0.96, 0.96, 1.35, 2.07, 2.5, 2.55], "O178–H246": [3.69, 2.89, 2.03, 1.07, 0.96, 0.97, 0.99]}}, "r²SCAN": {"distance_along_it_angstrom": [0.0, 1.25, 2.57, 3.57, 4.83, 6.05, 7.24], "uncorrected_energy_eV": [0.0, 0.43, 0.6, 0.8, 1.23, 0.91, 0.5], "lengths_angstrom": {"Ga9–O231": [2.86, 2.83, 2.4, 2.38, 2.33, 2.31, 2.19], "In25–O184": [2.78, 2.79, 2.64, 2.42, 2.3, 2.32, 2.31], "In26–O234": [2.77, 2.77, 2.67, 2.6, 2.53, 2.53, 2.47], "In30–O176": [3.49, 3.59, 3.03, 2.4, 2.18, 2.16, 2.22], "In30–O184": [2.17, 2.14, 2.24, 2.6, 3.03, 3.04, 2.98], "In30–O244": [2.5, 2.51, 2.68, 3.05, 3.4, 3.41, 3.37], "Zn49–O100": [2.25, 2.2, 2.19, 2.47, 3.01, 3.07, 3.05], "Zn49–O178": [2.18, 2.18, 2.33, 2.4, 2.51, 2.61, 3.05], "Zn49–O202": [3.23, 3.3, 3.15, 2.83, 2.24, 2.18, 2.13], "Zn53–O123": [2.23, 2.26, 2.44, 2.7, 2.81, 2.54, 2.58], "Zn56–O105": [2.46, 2.32, 2.21, 2.18, 2.17, 2.17, 2.15], "O176–H246": [1.01, 0.96, 0.97, 0.97, 1.34, 2.14, 2.55], "O178–H246": [3.68, 3.05, 2.6, 2.03, 1.1, 0.96, 1.0]}}}, "hydrogen's_vibrations_in_r²SCAN": {"moving_atoms_with_all_others_held": ["H246"], "harmonic_modes_per_cm": {"start": [954, 1197, 2761], "top": [886, 1200, 1719], "end": [1058, 1141, 3014]}, "note": "The top's unstable mode needs atoms that are held here, so it isn't among these, and the top's zero-point term keeps a mode too many.", "zero_point_energy_to_add_eV": {"barrier": {"H": -0.069, "D": -0.049}, "reverse_barrier": {"H": -0.087, "D": -0.062}, "reaction_energy": {"H": 0.019, "D": 0.013}}}, "rates": {"about": "Estimates as (kT/h) exp(−barrier/kT), with any zero-point term above, and with no entropy or tunnelling. They are for atoms that already lie as at that end, so the supply of a reactant isn't in them. A barrier under 0.15 eV has none, nor has a path with no top between its ends, or an end that is held or that lies over a dip. The isotope ratio is from the harmonic partition functions of the modes above. An error of 0.1 eV is a factor of 18 at 125 °C, and of 6 at 400 °C.", "forward at 125 °C": {"log10_per_second": {"HSE06": -1.0, "HISS": -2.3, "r²SCAN": -1.7}, "spread_in_decades": 1.3, "rate_over_that_with_D_for_every_moving_H": 1.8}, "forward at 400 °C": {"log10_per_second": {"HSE06": 4.9, "HISS": 4.2, "r²SCAN": 4.5}, "spread_in_decades": 0.7, "rate_over_that_with_D_for_every_moving_H": 1.3}, "reverse at 125 °C": {"log10_per_second": {"HSE06": 7.6, "HISS": 8.8, "r²SCAN": 4.9}, "spread_in_decades": 3.9, "rate_over_that_with_D_for_every_moving_H": 2.1}, "reverse at 400 °C": {"log10_per_second": {"HSE06": 10.0, "HISS": 10.7, "r²SCAN": 8.4}, "spread_in_decades": 2.3, "rate_over_that_with_D_for_every_moving_H": 1.5}}, "electrons_in_HSE06": {"gap of amorphous InGaZnO₄, eV": 2.62, "start": {"iao_charges": {"H246": 0.38, "O176": -0.79, "O178": -1.03}}, "top": {"iao_charges": {"H246": 0.35, "O176": -0.88, "O178": -0.92}}, "end": {"iao_charges": {"H246": 0.36, "O176": -0.87, "O178": -0.81}}}, "ends_in_HSE06": {"start": [{"atom": "H246", "bonds_angstrom": {"O176": 1.004}}, {"atom": "O176", "bonds_angstrom": {"H246": 1.004, "Si147": 1.679, "Ga11": 2.154}, "bond_angles_degrees": [110.7, 120.4, 128.3]}, {"atom": "O178", "bonds_angstrom": {"Ga11": 1.899, "Zn41": 1.964, "Zn49": 2.153, "In24": 2.169}, "bond_angles_degrees": [92.9, 95.6, 100.4, 111.8, 124.4, 133.3]}], "end": [{"atom": "H246", "bonds_angstrom": {"O178": 0.992}}, {"atom": "O176", "bonds_angstrom": {"Si147": 1.664, "Ga11": 2.061, "In30": 2.211}, "bond_angles_degrees": [113.3, 119.6, 126.6]}, {"atom": "O178", "bonds_angstrom": {"H246": 0.992, "Ga11": 1.964, "In24": 2.17, "Zn41": 2.182}, "bond_angles_degrees": [86.5, 95.3, 99.9, 103.9, 121.6, 133.4]}]}, "near_atoms_in_HSE06_angstrom": {"start": {"H246": [1.14, 0.54, 1.91], "O178": [-0.67, 0.32, -1.29], "O176": [0.37, 0.67, 1.28], "Ga11": [0.69, 1.5, -0.68], "Si147": [-1.08, 0.36, 2.06], "Zn41": [-1.81, -1.0, -0.39], "Zn49": [0.76, -1.11, -2.04], "O223": [-1.62, -1.09, 1.54], "O66": [-2.01, 1.58, 1.53], "O226": [-0.96, -2.24, -1.64], "In30": [2.77, -1.66, 2.38], "O61": [2.14, 0.54, -1.15], "O65": [0.64, 3.22, 0.09], "O202": [1.88, -2.76, 0.59], "O205": [0.3, 2.3, -2.47], "O123": [4.0, -0.93, 0.66], "O85": [-3.66, -0.37, -0.58], "In24": [-1.83, 1.67, -2.53], "O135": [-0.77, 0.36, 3.64], "O209": [-2.71, 2.68, -0.83], "In22": [-1.41, 3.59, 0.79], "O100": [-0.19, -1.38, -4.05], "In36": [-3.97, 1.59, 0.43], "O107": [2.19, 0.17, 2.99], "O194": [2.68, 2.69, 2.56], "In26": [-0.91, -4.18, -0.95], "In25": [3.67, -2.72, -0.44], "Zn53": [-4.84, -1.43, 0.68], "Si149": [2.92, 1.46, 3.6], "Ga9": [2.66, -3.86, -2.71], "Zn56": [4.42, 2.68, 1.52], "O184": [4.18, -3.29, 2.29], "O234": [-1.42, -4.03, -3.75], "O105": [4.54, 1.27, 3.56], "O231": [3.96, 5.22, -4.49]}, "top, those over 0.1 Å from the start": {"H246": [0.0, 0.0, 0.0], "O178": [-0.19, 0.19, -1.04], "O176": [0.36, 0.12, 1.3], "Ga11": [0.92, 1.71, -0.95], "Si147": [-1.1, 0.18, 2.07], "Zn41": [-2.0, -1.42, -0.32], "Zn49": [0.74, -1.3, -2.08], "O223": [-1.83, -1.23, 1.59], "O66": [-1.93, 1.47, 1.49], "In30": [1.89, -1.16, 2.04], "O61": [2.43, 1.05, -1.7], "O202": [1.6, -2.85, 0.41], "O205": [0.21, 2.35, -2.56], "O123": [3.43, -0.66, 0.59], "O85": [-3.57, -0.34, -0.62], "In24": [-1.89, 1.78, -2.57], "O135": [-0.82, 0.27, 3.65], "In22": [-1.38, 3.52, 0.87], "O100": [-0.09, -1.38, -4.02], "O107": [2.28, -0.01, 3.61], "O194": [2.6, 2.44, 2.47], "In25": [3.61, -2.65, -0.14], "Zn53": [-4.61, -1.46, 0.73], "Si149": [2.93, 1.41, 3.71], "Ga9": [2.73, -3.8, -2.6], "Zn56": [4.45, 2.58, 1.61], "O184": [4.1, -3.22, 2.08], "O231": [4.05, 5.28, -4.45]}, "end, those over 0.1 Å from the start": {"H246": [-1.55, 0.94, -0.2], "O178": [-1.07, 0.53, -0.96], "O176": [0.5, 0.26, 1.17], "Ga11": [0.66, 1.36, -0.56], "Si147": [-0.96, 0.2, 1.97], "Zn41": [-2.0, -1.35, -0.37], "Zn49": [1.13, -1.57, -1.37], "O223": [-1.67, -1.22, 1.54], "O66": [-1.85, 1.45, 1.37], "O226": [-0.74, -2.17, -1.59], "In30": [2.01, -1.13, 2.0], "O61": [2.0, 0.32, -1.22], "O65": [0.66, 3.12, 0.13], "O202": [1.59, -2.8, 0.29], "O205": [0.3, 2.15, -2.39], "O123": [3.67, -0.87, 0.67], "O135": [-0.71, 0.3, 3.55], "O100": [-0.18, -1.33, -4.16], "O107": [2.29, -0.05, 3.64], "O194": [2.5, 2.39, 2.5], "In26": [-0.88, -4.22, -1.08], "In25": [3.68, -2.88, -0.16], "Si149": [2.9, 1.39, 3.73], "Ga9": [3.0, -4.1, -2.73], "Zn56": [4.41, 2.52, 1.69], "O184": [4.11, -3.27, 2.08], "O234": [-1.28, -4.02, -3.53], "O231": [3.81, 5.39, -4.12]}}, "other_routes_in_r²SCAN": ["Its top lies 0.04 eV under the given one's."], "run_times": ["r²SCAN relaxation in our DFT code (245 atoms): 102 s on 16 vCPUs (AMD EPYC).", "r²SCAN single point with a search for lower states in our DFT code, 4 runs (245 to 246 atoms): 118 to 162 s each on 16 vCPUs (AMD EPYC).", "sketches of the reaction's routes from a model of springs: 5 s on 2 vCPUs (AMD EPYC).", "searches for saddles and their ends with a learned potential, and not DFT (246 atoms): 18 s on one shared H100.", "r²SCAN single point in our DFT code, 2 runs (246 atoms): 45 to 48 s each on 16 vCPUs (AMD EPYC).", "r²SCAN relaxation of a reaction's end in our DFT code, 4 runs (246 atoms): 83 to 144 s each on 16 vCPUs (AMD EPYC).", "r²SCAN elastic band in our DFT code, 2 runs (246 atoms): 677 to 850 s each on 16 vCPUs (AMD EPYC).", "HSE06 relaxation in our DFT code (245 atoms): 22 s on one H200.", "HSE06 single point with a search for lower states in our DFT code, 2 runs (245 to 246 atoms): 36 to 39 s each on one H200.", "HSE06 relaxation of a reaction's end in our DFT code, 2 runs (246 atoms): 14 to 19 s each on one H200.", "HSE06 elastic band in our DFT code (246 atoms): 122 s on one H200.", "HSE06 single point with a search for lower states in our DFT code, 2 runs (246 atoms): 36 s each on one H100.", "HISS single point with a search for lower states in our DFT code, 4 runs (245 to 246 atoms): 53 to 61 s each on one H200.", "r²SCAN displacements of hydrogen in our DFT code, 3 runs (246 atoms): 141 to 179 s each on 16 vCPUs (AMD EPYC)."]}